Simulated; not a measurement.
{"formula": "Y5Ru2In", "space_group": "I4/mcm", "property": "plasma frequency and Fermi velocity", "method": {"name": "r²SCAN", "program": "The DFT code and BoltzTraP2 26.3.1", "known_error": "In our tests on 28 metals, its plasma frequencies missed the measured ones by 13% in the median and were mostly too high, most of all in the magnets Fe and FeSn, at 1.7 and 2.6 times the measured."}, "notes": ["BoltzTraP2 interpolated the bands from 851 irreducible k-points. The sums over the Fermi surface are at 300 K, without spin–orbit coupling. The plasma frequency is Drude's, unscreened. All electrons are taken to have one mean free path λ, which isn't calculated. Correlations that make electrons heavier are left out.", "These are the figures of the magnetic order that is given, and can change much with that order."], "caution": "The crystal's structure or ground state is in some doubt; see the notes after the results.", "values": {"plasma_frequency_eV": 2.32, "rms_fermi_velocity_1e5_m_per_s": 2.79, "resistivity_times_mean_free_path_1e-16_ohm_m2": 27.0, "lowest_plasma_frequency_eV": 2.16, "highest_plasma_frequency_eV": 2.4, "resistivity_times_mean_free_path_along_best_axis_1e-16_ohm_m2": 26.0, "resistivity_times_mean_free_path_along_worst_axis_1e-16_ohm_m2": 29.3, "spin_polarisation_of_current_percent": 2}, "structure": {"cell": {"a": 7.704, "c": 13.772}, "sites": [["Y", "4c", 0, 0, 0], ["Y", "16l", 0.1615, 0.6615, 0.1321], ["Ru", "8h", 0.3604, 0.8604, 0], ["In", "4a", 0, 0, 0.25]], "relaxed_in": "r²SCAN", "starting_structure": "a calculated one from the Alexandria database"}, "ground_state": {"method": "r²SCAN", "program": "dft", "energy_above_hull_meV_per_atom": 2, "magnetic_order": "ferromagnetic", "kind_of_order_is_decided_in_this_method": false}, "notes_on_the_results": {"notes": ["The plasma frequency is 2.40 eV in the ab plane and 2.16 along c, with a root mean square of 2.32.", "The resistivity times λ is 26.0 × 10⁻¹⁶ Ω m² in the ab plane and 29.3 along c, with a harmonic mean of 27.0.", "The mean plasma frequency is 1.66 eV for the majority spin and 1.63 eV for the minority spin, which add in squares. In these sums the two spins have 0.34 and 0.34 states per eV and atom, with root-mean-square velocities of 2.79 and 2.78 × 10⁵ m/s. With one relaxation time, the current's spin polarisation is 2%, in favour of the majority spin.", "The remaining notes are on the crystal's structure and ground state.", "DFT often gives a metal weak moments that the real one lacks, so this one's may not be real."]}, "run_times": {"this_property": ["r²SCAN single point with band energies, 10 runs (16 atoms, 245 k-points, spin-polarised): from 47 s (bands at 66 k-points) to 3.3 min (bands at 320 k-points) on 16 vCPUs (AMD EPYC), summing to 17 min.", "BoltzTraP2, band interpolation and Boltzmann transport, 5 runs (16 atoms, 17 bands): from 4 s (27 irreducible k-points) to 11 s (851 irreducible k-points) on 4 vCPUs (AMD EPYC), summing to 28 s.", "Together these used 4.6 vCPU-hours."]}}